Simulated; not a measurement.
{"formula": "SrSnSi3O9", "space_group": "P-6c2", "property": "band gap under pressure", "method": {"name": "r²SCAN, from cells of slightly less and more volume with the shape and atoms relaxed, at 0 K", "program": "dft", "known_error": "In our tests of r²SCAN on nine mostly stiff crystals without moments, the gap's dE/d ln V was on average 1.0 eV from the measured one and its dE/dP 7 meV per GPa, though a soft crystal's error per GPa can be many times that."}, "notes": ["The slopes leave out spin–orbit coupling, which can change them.", "The remaining notes are on the crystal's structure and ground state.", "The gap in r²SCAN is typically 20 to 30% too narrow, by our tests."], "structure": {"cell": {"a": 6.614, "c": 9.902}, "sites": [["Sr", "2a", 0, 0, 0], ["Sn", "2c", "1/3", "2/3", 0], ["Si", "6k", 0.4379, 0.0497, 0.25], ["O", "6k", 0.4157, 0.2852, 0.25], ["O", "12l", 0.0873, 0.3969, 0.1135]], "relaxed_in": "r²SCAN", "starting_structure": "a guess, made by putting other elements into another crystal's structure, and relaxing or resizing it with learned potentials"}, "values": {"gap_slope_with_pressure_meV_per_GPa": 51.7, "gap_slope_with_log_volume_eV": -6.16, "least_direct_gap_slope_with_log_volume_eV": -6.0, "hydrostatic_bulk_modulus_GPa": 119}, "ground_state": {"method": "r²SCAN", "program": "dft", "energy_above_hull_meV_per_atom": 0, "band_gap_eV": 4.57, "band_gap_with_spin_orbit_eV": 4.57, "magnetic_order": "none"}, "notes_on_the_results": {"notes": ["With 2% less and more volume (steps of 0.02 in ln V), and the shape and atoms relaxed, the pressure changes by +2.49 and −2.27 GPa, which is a bulk modulus of 119 GPa. Each 1% of volume changes a by 0.38% and c by 0.23%.", "The r²SCAN gap changes by +121 meV when squeezed and by −125 meV when stretched, so dE/d ln V is −6.16 eV and dE/dP is 51.7 meV per GPa.", "The least direct gap changes by +118 meV when squeezed and by −122 meV when stretched, so its dE/d ln V is −6.00 eV and its dE/dP is 50.4 meV per GPa."]}, "run_times": {"this_property": ["r²SCAN relaxation in a fixed cell, 5 runs (28 atoms, 144 k-points): from 14 s (1 step) to 34 s (6 steps) on 16 vCPUs (AMD EPYC), summing to 2.2 min.", "r²SCAN single point with band energies, 3 runs (28 atoms, 48 k-points, bands at 35 k-points): 18 to 19 s each on 16 vCPUs (AMD EPYC), summing to 55 s.", "Together these used 50 vCPU-minutes."]}}